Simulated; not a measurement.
{"formula": "BaFeF6", "space_group": "I4/mmm", "property": "refractive index and optical absorption", "method": {"name": "r²SCAN+U by independent particles, moved to HSE06's gap, without excitons, local fields, phonons or spin–orbit coupling", "program": "dft", "known_error": "We have no test on magnets, and in our tests on 54 other crystals with direct gaps over 1.2 eV, it missed the refractive index measured below the gap by 3% on average."}, "notes": ["HSE06 can hold up moments and open a false gap in a compound that is really a metal, as many with one d electron or a mixed valence are.", "The onsets share the error of HSE06's gap. In our tests on 44 magnetic insulators of 3d metals, HSE06 missed the measured gap, mostly an edge of absorption, by 0.7 eV on average, and was usually too wide.", "Coordinates of k are in the reciprocal axes of the conventional cell.", "The remaining notes are on the crystal's structure and ground state.", "In our tests on five chlorides and bromides, the gap in r²SCAN with a U was up to 1.5 eV too narrow. We have tested no fluoride, whose gap may be several eV too narrow.", "r²SCAN+U can choose the wrong magnetic order, or give one to a crystal that really has none.", "With a U, an order of the d orbitals can distort a crystal far more than it really does."], "caution": "Some of these results are doubtful; see the notes after them.", "structure": {"cell": {"a": 6.256, "c": 8.836}, "sites": [["Ba", "2a", 0, 0, 0], ["Fe", "2b", 0, 0, 0.5], ["F", "4e", 0, 0, 0.3002], ["F", "8h", 0.288, 0.288, 0]], "relaxed_in": "r²SCAN+U (U = 2.5 eV on Fe)", "starting_structure": "a calculated one from the Alexandria database"}, "values": {"refractive_index_at_long_wavelengths": 1.55, "electronic_permittivity": 2.4, "refractive_index_at_589_nm": 1.99, "refractive_index_at_589_nm_by_polarisation": {"across c": 2.17, "along c": 1.6}, "birefringence_at_long_wavelengths": 0.036, "birefringence_at_589_nm": 0.573, "abbe_number": null, "onset_of_direct_absorption_at_1_per_μm_eV": 2.0, "onset_above_band_gap_eV": 0.21, "onset_of_direct_absorption_at_10_per_μm_eV": 2.14, "direct_absorption_at_589_nm_per_μm": 7.6, "efficiency_of_an_ideal_solar_cell_0.5_μm_thick_by_direct_absorption_percent": 12.7}, "ground_state": {"method": "r²SCAN+U", "program": "dft", "energy_above_hull_meV_per_atom": 95, "magnetic_order": "ferromagnetic", "kind_of_order_is_decided_in_this_method": false}, "notes_on_the_results": {"notes": ["Every transition is moved up by 1.45 eV, which makes the least direct gap 1.99 eV, as in HSE06. The band gap in HSE06 is 1.79 eV, and without phonons nothing is absorbed between the two.", "The transition across r²SCAN+U's least direct gap, at a point near k = (0.48, 0, 0), is forbidden or nearly so: its Kane energy 2|p|²/m is under 0.01 eV. No transition at that point up to 3.0 eV higher has a mean Kane energy of 1 eV.", "Some polarisation reaches 1 per μm at 1.99 eV, and at 2.19 eV all of them do, a spread of 0.19 eV. By axis, it is first reached at 1.99 eV across c and 2.19 eV along c.", "Up to 9 eV, the mean ε₂, smoothed by 0.1 eV, has 7 peaks, of which the lowest in energy and the most prominent are 1.9 at 2.2 eV, 0.78 at 4.0 eV, 4.4 at 5.8 eV and 1.2 at 7.0 eV.", "Light of 589 nm lies above the direct gap, so the index there is the real part of a complex one, which we haven't tested and which can change fast with the wavelength. The mean index doesn't rise from 656 nm to 486, where it is 1.75 and 1.23, so it has no Abbe number.", "Sunlight (AM1.5G) offers 19.8 mA/cm² above the band gap of 1.79 eV, of which a film 500 nm thick on a mirror, with no reflection at its front, absorbs 9.3 by direct transitions. With only the radiative loss of a perfect absorber with that gap, a film's efficiency would be 12.7%. That is as uncertain as the absorption near the edge.", "The shift exceeds the gap that it corrects, so the strength of the absorption near the edge is uncertain. Where that absorption is strong, the index is uncertain too, even at long wavelengths. In a magnet one shift for all transitions is crude, and those within an ion's own shell, which colour many such crystals, are missing.", "The remaining notes are on the crystal's structure and ground state.", "The crystal's relaxation began in space group Fm-3m with 8 atoms in the primitive cell, and didn't keep that symmetry.", "The crystal lies 95 meV per atom above another structure of this formula, one built by analogy with a form of BaNiF₆, in space group C2/m.", "The magnetic order is undecided, since the lowest states are too close to rank with confidence."]}, "run_times": {"this_property": ["HSE06 single point with band energies (8 atoms, 75 k-points, bands at 6 k-points, spin-polarised): 22 s on 16 vCPUs (AMD EPYC).", "r²SCAN+U single point with independent-particle optics (8 atoms, 6×6×6 k-mesh, 80 bands, k·p interpolation between the k-points, spin-polarised): 45 s on 4 vCPUs (AMD EPYC).", "r²SCAN+U single point with independent-particle optics (8 atoms, 6×6×6 k-mesh, 1 k-point for the optics, 23 empty bands, spin-polarised): 31 s on 4 vCPUs (AMD EPYC).", "Together these used 11 vCPU-minutes."]}}